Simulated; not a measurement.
{"series": "Splitting the dimer of MH2(NH2), in the gas", "what_changes": "the central atom, M", "about": "These values are gathered from the members' own records, and the series may have further members that aren't given here. A pair of members is compared in the methods that have both. The methods disagree on it if two put it in opposite orders, each by more than any stated margin, and it's otherwise too close to tell if one is within that margin. Signs are counted likewise. A percentage is null where the mean size is within the margin. Agreement between methods doesn't show that they're right.", "quantities": [{"quantity": "the reaction's enthalpy at 298 K, in kJ/mol", "methods_and_checks": ["Single points, in Gaussian bases, on PBE0-D3(BJ) structures, with shared vibrational and spin–orbit terms. CCSD(T) is in a triple-zeta basis, with MP2's correction to quadruple zeta. A member may never have been made. The check that follows covers only the members that are marked as within it. On 20 measured enthalpies of splitting dimers (halides of Li, Na, K, Al, Ga, In, Sn and Fe, and Al2Me6), ωB97M-V is off by a mean of 5 kJ/mol (3.1%), and passes the marks that were set beforehand."], "members": [{"member": "BH2(NH2)", "note": "The dimer is bridged by 2 NH2.", "ωB97M-V": 65.0, "PBE0-D3(BJ)": 81.9, "r²SCAN-D4": 68.8, "ωB97M(2)": 66.4, "CCSD(T)": 66.3}, {"member": "AlH2(NH2)", "note": "The dimer is bridged by 2 NH2.", "ωB97M-V": 232.9, "PBE0-D3(BJ)": 242.5, "r²SCAN-D4": 241.4, "ωB97M(2)": 233.6, "CCSD(T)": 235.9}, {"member": "GaH2(NH2)", "note": "The dimer is bridged by 2 NH2.", "ωB97M-V": 184.6, "PBE0-D3(BJ)": 189.4, "r²SCAN-D4": 191.8, "ωB97M(2)": 190.0, "CCSD(T)": 192.7}, {"member": "InH2(NH2)", "note": "The dimer is bridged by 2 NH2.", "ωB97M-V": 206.1, "PBE0-D3(BJ)": 204.8, "r²SCAN-D4": 209.4, "ωB97M(2)": 211.1, "CCSD(T)": 210.6}], "agreement": {"margin": 4.0, "all methods": {"on_each_member's_sign": {"agree": 4, "disagree": 0}, "on_each_pair's_order": {"agree": 6, "disagree": 0}}, "PBE0-D3(BJ) against ωB97M-V": {"on_each_member's_sign": {"agree": 4, "disagree": 0}, "on_each_pair's_order": {"agree": 6, "disagree": 0}, "mean_difference": 7.5, "mean_absolute_difference_as_percent_of_the_mean_size": 4.7, "mean_absolute_difference_in_changes_between_members_as_percent_of_their_mean_size": 11.3}, "r²SCAN-D4 against ωB97M-V": {"on_each_member's_sign": {"agree": 4, "disagree": 0}, "on_each_pair's_order": {"agree": 6, "disagree": 0}, "mean_difference": 5.7, "mean_absolute_difference_as_percent_of_the_mean_size": 3.3, "mean_absolute_difference_in_changes_between_members_as_percent_of_their_mean_size": 3.6}, "ωB97M(2) against ωB97M-V": {"on_each_member's_sign": {"agree": 4, "disagree": 0}, "on_each_pair's_order": {"agree": 6, "disagree": 0}, "mean_difference": 3.12, "mean_absolute_difference_as_percent_of_the_mean_size": 1.8, "mean_absolute_difference_in_changes_between_members_as_percent_of_their_mean_size": 3.4}, "CCSD(T) against ωB97M-V": {"on_each_member's_sign": {"agree": 4, "disagree": 0}, "on_each_pair's_order": {"agree": 6, "disagree": 0}, "mean_difference": 4.22, "mean_absolute_difference_as_percent_of_the_mean_size": 2.5, "mean_absolute_difference_in_changes_between_members_as_percent_of_their_mean_size": 4.2}}}]}